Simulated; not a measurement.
{"formula": "LaCuO2", "space_group": "R-3m", "property": "the optical frequencies, with the atoms that move in each", "method": {"name": "lattice dynamics at Γ, starting from the crystal as relaxed in BEEF-vdW", "program": "VASP 6.6.1", "run_in": "BEEF-vdW", "as_run": ["VASP calculated the vibrations at Γ from displacements in BEEF-vdW, for the relaxed crystal."], "in_general": "The harmonic frequencies at the zone centre of the primitive cell are calculated in the ground state's own method and magnetic order, for a metal or an insulator. They leave out the longitudinal shift, anharmonicity and the rest of the zone, so they can't show that a crystal is stable. Against 15 or more crystals' measurements, r²SCAN's and HSE06's highest frequency was typically 2 or 3% off, more if soft. Our DFT code gives the force constants, or VASP the forces on displaced atoms, from which our own scripts take them. The scripts impose the crystal's symmetry and the acoustic sum rule, and find the modes."}, "notes": ["VASP calculated the vibrations at Γ from displacements in BEEF-vdW, for the relaxed crystal."], "structure": {"cell": {"a": 3.876, "c": 17.219}, "sites": [["La", "3a", 0, 0, 0], ["Cu", "3b", 0, 0, 0.5], ["O", "6c", 0, 0, 0.3936]], "relaxed_in": "BEEF-vdW", "starting_structure": "a measured one from the Crystallography Open Database"}, "values": {"lowest_optical_vibration_at_Γ_in_cm⁻¹": 108, "highest_vibration_at_Γ_without_the_longitudinal_shift_in_cm⁻¹": 607}, "notes_on_the_results": {"notes": ["Optical vibrations at Γ in cm⁻¹, each with the element that has the largest share of its kinetic energy: 108 (×2, 67% Cu), 191 (43% Cu), 261 (×2, 86% O), 280 (×2, 100% O), 567 (70% O), 607 (100% O). In a polar crystal these are the transverse frequencies.", "Each element's frequency in cm⁻¹, if one of its atoms moved in every primitive cell, all in step, with the other atoms held, as a root mean square over sites and directions: La 105, Cu 213 and O 382. That leaves out the forces between an atom and its own copies, the nearest 3.9 Å away, so an atom that moved alone could be far faster. The root mean square of all the frequencies at Γ, with the three acoustic ones as zero, is 295 cm⁻¹."]}, "run_times": {"this_calculation": ["VASP, BEEF-vdW forces in one displaced cell for Γ phonons, 6 runs (4 atoms, 196 k-points): 42 s to 2.0 min each on 16 vCPUs (AMD EPYC), summing to 7.4 min."]}}